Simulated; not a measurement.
{"material": "amorphous SiO₂/largely crystalline HfO₂ with an oxide layer of 75% Ti and 25% Sn", "family": "dipole layers between amorphous silica and largely crystalline hafnia", "design": {"dopant": "Sn", "codopant": "Ti", "share": 75}, "added_cations_1e14_per_cm2": {"Sn": 1.81, "Ti": 5.44}, "method": "Learned potentials made this structure. NEP89 quenched the two films, and PET-MAD relaxed them, and then, with every mass set to 25 u, melted the middle of the stack at 5000 K, held it at 3200 K for 4.5 ps, cooled it to 1400 K in 9 ps and then to 100 K, and relaxed it. r²SCAN at 500 eV (PAW, Γ point, dipole correction) then relaxed it for up to 12 steps, towards 0.12 eV/Å. Atoms tagged 0 stayed where the potentials put them, and those tagged 2 moved as one body. The undoped stacks' and crystalline oxides' values were calculated beforehand in the DFT code, with the same PAW files. A threshold shift is the vacuum step of a blank, which is the same stack with a layer of HfO₂, less this stack's.", "check_against_measurements": "This method missed its check: for six elements, differences between mean shifts were 0.32 V off, where 0.25 was allowed and predicting no change gives 0.44. That supports a large change's direction, and not its size. The other quantities are unchecked. No measured shift was compared for Sn. Measured with Ti alone, in other stacks: about +0.25 V for 1 nm of its oxide (Maeng et al., Applied Physics Letters 96, 082905, 2010).", "limits": "There is no silicon channel, gate metal or fixed charge, and the layer was put at the interface by hand. The potentials have no explicit long-range electrostatics. PET-MAD's energies favour large dipoles more than r²SCAN's do, so it probably exaggerates differences between layers. The slab's free faces can set its gap. The melt's height is fixed by an assumed volume for each oxide, which the added thickness mostly repeats.", "note": "This is one small glass. Its step scatters from glass to glass by 0.6 to 1.2 V, depending on the layer, so only the mean of many is a prediction. A state's shares are as the DFT code divides it among the atoms, and another division would give other shares.", "zero_of_the_shifts": "The blank only adds HfO₂ to HfO₂, which should shift nothing, yet its vacuum step lies 0.26 ± 0.05 V from that of the stack with no layer, for an unknown cause. So the zero of these shifts is unsure by about that much, and those from the blank were mostly more negative than the measured ones. This layer's mean shift is negative from the blank and positive from the stack with no layer, so the calculation doesn't show which way it moves a threshold.", "threshold_shift_of_all_cells_V": {"mean": -0.15, "standard_error": 0.065, "cells": 123, "mean_from_the_stack_with_no_layer": 0.126}, "r2SCAN": {"vacuum_step_hafnia_less_silica_eV": -0.026, "slab_gap_eV": 3.031, "highest_filled_state_shares": {"O": 0.94, "Si": 0.02, "Hf": 0.02, "Ti": 0.02, "Sn": 0.0}, "lowest_empty_state_shares": {"O": 0.33, "Si": 0.04, "Hf": 0.02, "Ti": 0.48, "Sn": 0.13}, "threshold_shift_V": -1.6, "largest_force_left_eV_per_angstrom": 0.106, "dopants": {"Sn": {"effective_coordination_number": 4.48, "oxygen_bond_angstrom": 2.002, "share_of_its_oxygens_on_Si": 0.78, "share_of_its_oxygens_on_Hf": 0.11}, "Ti": {"effective_coordination_number": 4.29, "oxygen_bond_angstrom": 1.862, "share_of_its_oxygens_on_Si": 0.43, "share_of_its_oxygens_on_Hf": 0.43}}, "Si_O_Si_bridges": 38, "oxygens_on_one_Si": 19, "O_O_bonds": 0}, "structure_from_the_learned_potentials": {"cell_angstrom": [10.5, 10.5, 29.0], "elements": "O O O Si O Si Si Si O O O O O O Si O Si Si O O O O O O Si O Si O O Si Si Si O Si O O O Si Si O O O O O O O O Si O O O Si O Si O O O O O O Si O Si O Si O Si O Si O Si O O O O O O O Hf O O O O O O Hf Hf Hf O Hf O Hf O O Hf O O O O O O O O O O Hf O O Hf O O O O Hf O Hf Hf O O O O Hf O Hf O O Hf O O O Hf Hf O O Hf Hf Hf Hf O Hf Hf O O Hf O O O O O O O O O O O Ti O Ti Ti Ti Ti Ti Sn O Sn O O O", "tags": "101000111111111001111000110001010101111100111011101011100000001001110000112112112122122211111222121211211222112211112222212112211111212222212221111111111111111111111111", "positions_angstrom": [[5.9, 7.632, 11.682], [4.009, 0.845, 5.743], [2.438, 1.975, 12.568], [4.506, 9.771, 5.858], [3.148, 3.468, 6.21], [2.521, 4.906, 6.807], [3.313, 5.012, 9.775], [9.306, 2.962, 9.242], [5.567, 10.005, 12.477], [9.821, 5.872, 10.737], [0.135, 2.052, 13.634], [6.499, 0.531, 15.258], [1.868, 5.404, 10.339], [8.238, 0.078, 16.95], [7.035, 2.489, 10.972], [4.399, 2.02, 8.103], [7.486, 9.611, 6.049], [4.781, 2.538, 9.571], [2.702, 10.231, 13.803], [5.145, 1.492, 10.789], [3.277, 10.294, 11.19], [7.993, 0.663, 5.908], [10.472, 0.589, 6.292], [8.596, 8.468, 5.635], [4.887, 10.413, 11.086], [7.21, 5.893, 10.362], [9.773, 7.464, 6.191], [3.448, 8.718, 5.147], [9.188, 4.302, 8.32], [2.266, 0.344, 12.377], [3.411, 1.947, 6.806], [8.418, 5.206, 11.179], [0.634, 7.739, 5.301], [1.535, 2.852, 13.592], [2.069, 1.305, 7.464], [4.414, 7.879, 16.359], [1.096, 7.02, 12.342], [5.746, 8.487, 13.077], [0.817, 6.513, 10.839], [8.427, 3.585, 10.58], [2.666, 6.396, 6.099], [0.243, 10.16, 8.688], [9.165, 9.097, 10.163], [3.59, 3.459, 10.113], [1.141, 4.317, 12.997], [9.349, 5.873, 6.118], [5.614, 9.753, 9.806], [0.56, 8.551, 16.913], [0.968, 7.8, 9.882], [8.902, 1.745, 8.186], [6.291, 3.138, 9.618], [9.834, 4.478, 6.832], [4.494, 5.853, 10.46], [9.672, 1.522, 14.803], [10.494, 2.228, 10.045], [1.863, 9.152, 6.987], [10.144, 7.732, 7.768], [6.03, 9.548, 5.276], [9.42, 3.087, 6.026], [0.948, 4.583, 6.981], [9.185, 1.55, 6.586], [3.348, 5.159, 8.164], [5.831, 6.75, 10.326], [7.209, 9.273, 7.612], [2.166, 7.961, 5.872], [3.921, 4.948, 16.571], [10.305, 8.605, 9.123], [8.299, 5.037, 12.752], [1.078, 0.036, 7.348], [4.611, 9.432, 7.456], [5.838, 8.989, 8.41], [5.655, 7.423, 8.799], [0.746, 7.028, 17.543], [8.618, 5.771, 17.787], [1.648, 4.289, 23.801], [2.272, 5.935, 14.942], [5.933, 9.564, 18.239], [4.087, 0.78, 23.851], [9.768, 0.876, 18.091], [8.308, 0.709, 19.639], [1.683, 2.542, 21.844], [10.42, 1.28, 16.182], [1.647, 0.789, 23.797], [6.899, 7.783, 23.802], [0.429, 0.73, 20.186], [5.524, 4.283, 22.328], [0.276, 4.286, 22.325], [8.192, 6.032, 23.425], [0.376, 4.409, 20.142], [7.101, 2.452, 19.66], [0.775, 10.438, 11.862], [1.698, 5.985, 19.733], [5.829, 5.55, 14.157], [4.089, 4.282, 23.852], [5.524, 0.781, 22.329], [9.337, 0.785, 23.853], [7.914, 1.133, 10.867], [1.685, 9.534, 21.843], [5.87, 6.04, 18.231], [9.34, 4.284, 23.851], [2.953, 0.844, 19.918], [0.88, 7.794, 20.216], [9.656, 2.537, 22.035], [6.051, 1.928, 17.961], [3.349, 9.221, 18.755], [8.191, 9.532, 23.427], [9.661, 9.537, 22.038], [4.408, 2.532, 22.038], [7.208, 9.495, 19.781], [3.038, 4.353, 20.324], [6.934, 6.034, 21.842], [9.659, 6.034, 22.032], [3.649, 2.621, 18.395], [4.277, 4.582, 18.679], [3.852, 0.17, 16.502], [4.353, 6.326, 15.104], [8.19, 2.534, 23.428], [4.409, 9.531, 22.035], [6.935, 9.528, 21.844], [6.899, 4.286, 23.798], [1.649, 7.782, 23.795], [4.419, 0.661, 18.469], [1.685, 6.03, 21.839], [7.303, 6.09, 19.633], [9.832, 6.228, 14.63], [4.409, 6.032, 22.035], [0.273, 0.787, 22.328], [5.741, 0.808, 20.219], [3.458, 6.514, 19.044], [5.743, 4.111, 20.064], [1.692, 9.682, 19.807], [2.026, 2.664, 19.72], [9.341, 7.782, 23.848], [8.264, 4.24, 19.826], [0.276, 7.783, 22.323], [5.527, 7.781, 22.328], [2.94, 6.031, 23.424], [2.939, 2.533, 23.426], [4.089, 7.781, 23.852], [9.754, 4.063, 18.39], [2.94, 9.53, 23.426], [6.933, 2.532, 21.845], [6.896, 0.782, 23.798], [4.791, 7.866, 18.362], [6.543, 2.94, 12.407], [0.512, 2.465, 18.37], [1.761, 8.838, 15.897], [0.12, 4.688, 16.523], [9.583, 8.321, 16.239], [1.984, 4.548, 18.149], [8.454, 2.632, 14.959], [0.496, 9.681, 18.079], [8.448, 2.612, 17.862], [6.957, 8.497, 14.155], [6.198, 3.315, 15.632], [0.839, 5.928, 13.749], [8.268, 7.843, 19.574], [7.037, 1.912, 16.362], [3.379, 9.45, 15.333], [7.81, 9.786, 15.282], [2.083, 4.48, 16.299], [9.734, 6.383, 16.49], [9.786, 0.447, 10.726], [2.154, 3.11, 15.086], [7.072, 3.998, 13.981], [9.01, 0.128, 14.235], [4.364, 8.066, 13.868], [5.788, 7.794, 20.224]]}, "structure_after_r2SCAN": {"cell_angstrom": [10.5, 10.5, 29.0], "elements": "O O O Si O Si Si Si O O O O O O Si O Si Si O O O O O O Si O Si O O Si Si Si O Si O O O Si Si O O O O O O O O Si O O O Si O Si O O O O O O Si O Si O Si O Si O Si O Si O O O O O O O Hf O O O O O O Hf Hf Hf O Hf O Hf O O Hf O O O O O O O O O O Hf O O Hf O O O O Hf O Hf Hf O O O O Hf O Hf O O Hf O O O Hf Hf O O Hf Hf Hf Hf O Hf Hf O O Hf O O O O O O O O O O O Ti O Ti Ti Ti Ti Ti Sn O Sn O O O", "tags": "101000111111111001111000110001010101111100111011101011100000001001110000112112112122122211111222121211211222112211112222212112211111212222212221111111111111111111111111", "positions_angstrom": [[5.92, 7.598, 11.616], [4.009, 0.845, 5.743], [2.249, 1.908, 12.35], [4.506, 9.771, 5.858], [3.148, 3.468, 6.21], [2.521, 4.906, 6.807], [3.273, 5.008, 9.77], [9.306, 2.952, 9.24], [5.453, 9.941, 12.434], [9.76, 5.857, 10.677], [-0.082, 1.891, 13.374], [6.313, 0.5, 15.077], [1.814, 5.4, 10.288], [8.031, 0.03, 16.773], [7.005, 2.482, 10.953], [4.399, 2.02, 8.103], [7.486, 9.611, 6.049], [4.731, 2.518, 9.586], [2.645, 10.213, 13.652], [5.04, 1.47, 10.796], [3.208, 10.221, 11.049], [7.993, 0.663, 5.908], [10.472, 0.589, 6.292], [8.596, 8.468, 5.635], [4.817, 10.385, 11.038], [7.161, 5.825, 10.256], [9.773, 7.464, 6.191], [3.448, 8.718, 5.147], [9.188, 4.302, 8.32], [2.184, 0.267, 12.226], [3.411, 1.947, 6.806], [8.36, 5.187, 11.115], [0.634, 7.739, 5.301], [1.295, 2.751, 13.36], [2.069, 1.305, 7.464], [4.18, 7.774, 16.149], [1.004, 6.971, 12.313], [5.602, 8.408, 12.998], [0.756, 6.498, 10.799], [8.392, 3.555, 10.549], [2.666, 6.396, 6.099], [0.243, 10.16, 8.688], [9.101, 9.106, 10.117], [3.548, 3.46, 10.108], [0.853, 4.212, 12.794], [9.349, 5.873, 6.118], [5.626, 9.775, 9.785], [0.357, 8.49, 16.671], [0.93, 7.801, 9.872], [8.902, 1.745, 8.186], [6.247, 3.094, 9.607], [9.834, 4.478, 6.832], [4.446, 5.855, 10.455], [9.482, 1.404, 14.6], [10.458, 2.194, 10.068], [1.863, 9.152, 6.987], [10.144, 7.732, 7.768], [6.03, 9.548, 5.276], [9.42, 3.087, 6.026], [0.948, 4.583, 6.981], [9.185, 1.55, 6.586], [3.348, 5.159, 8.164], [5.805, 6.708, 10.286], [7.209, 9.273, 7.612], [2.166, 7.961, 5.872], [3.71, 4.829, 16.348], [10.276, 8.624, 9.12], [8.186, 5.025, 12.675], [1.078, 0.036, 7.348], [4.611, 9.432, 7.456], [5.838, 8.989, 8.41], [5.655, 7.423, 8.799], [0.539, 6.976, 17.318], [8.393, 5.688, 17.59], [1.41, 4.202, 23.586], [2.051, 5.797, 14.763], [5.72, 9.478, 18.023], [3.849, 0.693, 23.636], [9.591, 0.8, 17.921], [8.082, 0.62, 19.429], [1.445, 2.456, 21.629], [10.239, 1.143, 15.97], [1.409, 0.702, 23.582], [6.662, 7.697, 23.586], [0.186, 0.628, 19.947], [5.287, 4.197, 22.112], [0.038, 4.199, 22.11], [7.955, 5.946, 23.21], [0.155, 4.336, 19.916], [6.892, 2.372, 19.472], [0.71, 10.26, 11.765], [1.495, 5.904, 19.539], [5.618, 5.456, 13.987], [3.852, 4.195, 23.636], [5.286, 0.695, 22.114], [9.1, 0.698, 23.638], [7.845, 1.104, 10.874], [1.447, 9.447, 21.628], [5.662, 5.957, 18.011], [9.102, 4.197, 23.636], [2.712, 0.764, 19.715], [0.662, 7.706, 20.0], [9.418, 2.45, 21.82], [5.833, 1.851, 17.775], [3.152, 9.126, 18.597], [7.953, 9.445, 23.212], [9.423, 9.45, 21.822], [4.17, 2.445, 21.823], [6.982, 9.407, 19.576], [2.823, 4.268, 20.11], [6.697, 5.948, 21.627], [9.421, 5.948, 21.817], [3.421, 2.541, 18.178], [4.072, 4.497, 18.468], [3.648, 0.071, 16.339], [4.114, 6.229, 14.894], [7.952, 2.447, 23.213], [4.172, 9.444, 21.82], [6.698, 9.442, 21.629], [6.661, 4.199, 23.583], [1.411, 7.696, 23.58], [4.199, 0.578, 18.301], [1.448, 5.944, 21.624], [7.075, 6.008, 19.433], [9.58, 6.201, 14.465], [4.172, 5.945, 21.82], [0.036, 0.701, 22.113], [5.511, 0.72, 20.009], [3.245, 6.422, 18.813], [5.521, 4.029, 19.852], [1.472, 9.583, 19.597], [1.811, 2.588, 19.512], [9.103, 7.696, 23.633], [8.043, 4.156, 19.622], [0.039, 7.696, 22.108], [5.29, 7.695, 22.113], [2.703, 5.944, 23.208], [2.702, 2.447, 23.211], [3.852, 7.694, 23.637], [9.529, 3.992, 18.182], [2.703, 9.444, 23.21], [6.695, 2.446, 21.63], [6.659, 0.696, 23.583], [4.58, 7.779, 18.154], [6.447, 2.936, 12.353], [0.302, 2.404, 18.15], [1.549, 8.744, 15.637], [-0.091, 4.632, 16.321], [9.366, 8.273, 16.042], [1.774, 4.481, 17.942], [8.309, 2.547, 14.779], [0.328, 9.612, 17.842], [8.25, 2.518, 17.675], [6.744, 8.368, 14.136], [6.142, 3.363, 15.597], [0.592, 5.808, 13.622], [8.046, 7.76, 19.354], [6.867, 1.833, 16.226], [3.206, 9.355, 15.175], [7.608, 9.728, 15.137], [1.889, 4.34, 16.117], [9.517, 6.328, 16.316], [9.704, 0.433, 10.774], [1.888, 2.99, 14.86], [6.972, 3.994, 13.916], [8.786, 0.03, 14.021], [4.172, 7.949, 13.654], [5.568, 7.704, 20.005]]}, "run_times": ["melt and quench of 2 cells with the learned potential PET-MAD, 64 runs (168 atoms): 2,200 to 5,316 s each on 4 vCPUs (AMD EPYC, Intel Xeon).", "r²SCAN relaxation, 128 runs (168 atoms): 105 to 1,274 s each on 16 vCPUs (AMD EPYC, Intel Xeon).", "HSE06 single point, 4 runs (168 atoms): 670 to 1,073 s each on 16 vCPUs (AMD EPYC, Intel Xeon)."]}